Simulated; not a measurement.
{"formula": "MgCdZn2Se4", "space_group": "I-42m", "property": "point defect", "of": {"defect": "Cr on Mg's site"}, "method": {"name": "r²SCAN+rVV10 supercell at one k-point, searched from several starting structures in PBEsol, corrected for its size, and set against HSE06's band edges", "program": "VASP 6.6.1, with our DFT code for the band edges and the permittivity, and pydefect 0.10.1 for the correction", "known_error": "Twenty-nine levels of Ti to Cu, nearly all in tetrahedral semiconductors, were 0.2 eV from measured ones on average, but both in gaps of over 3.5 eV were 0.8 too high; formation energies were 0.5 eV off for Schottky and Frenkel pairs, nearly all in halides, and a like calculation of neutral oxygen vacancies was 0.8 eV off."}, "notes": ["Charges from +4 to −2 were calculated, in a supercell of 48 atoms whose images lie 10.9 Å apart. There, at one mean-value k-point, away from Γ, VASP relaxed 38 defect structures with PBEsol, and then, with r²SCAN+rVV10, the best at each charge that the defect held. A relaxation stops, often at its first step in the second functional, once it is predicted to gain under 4 meV more in the first or 8 meV in the second, and that gain is counted. One that runs out of steps may have up to 50 meV left. The size correction (after Kumagai and Oba) uses a static permittivity of 8.7 to 8.8 by axis.", "The remaining notes are on the crystal's structure and ground state.", "The gap in r²SCAN+rVV10 is typically 20 to 30% too narrow, by our tests."], "caution": "Some of these results are doubtful; see the notes after them.", "structure": {"cell": {"a": 5.795, "c": 11.774}, "sites": [["Mg", "2a", 0, 0, 0], ["Cd", "2b", 0, 0, 0.5], ["Zn", "4d", 0, 0.5, 0.25], ["Se", "8i", 0.2438, 0.2438, 0.1343]], "relaxed_in": "r²SCAN+rVV10", "starting_structure": "a calculated one from the Alexandria database"}, "values": {"host_band_gap_eV": 2.43, "stable_charges": [2, 1, 0, -1], "transition_levels": [{"charges": "+2/+1", "above_valence_band_eV": 0.08, "below_conduction_band_eV": 2.35}, {"charges": "+1/0", "above_valence_band_eV": 1.0, "below_conduction_band_eV": 1.44}, {"charges": "0/-1", "above_valence_band_eV": 2.27, "below_conduction_band_eV": 0.16}], "formation_energy_with_fermi_level_at_valence_band_top_eV": {"+2": -0.32, "+1": -0.24, "0": 0.75, "-1": 3.02}, "formation_energy_with_fermi_level_in_mid_gap_eV": 0.75, "growth_for_these_energies": {"favours_the_defect": "most", "chemical_potentials_from_elements_at_0_K_eV": {"Cr": -0.01, "Mg": -1.49}, "in_equilibrium_with": ["the phases into which the crystal would decompose, in its place", "elemental Cd", "solid CdSe from the Materials Project", "solid MgSe from the Materials Project", "solid ZnSe from the Materials Project", "solid ZnCr₂Se₄ from the Materials Project"]}, "unpaired_electrons": {"+2": 2, "+1": 3, "0": 4, "-1": 5}, "capture_of_a_carrier": {"charge_before": 1, "captures": "electron", "zero_phonon_line_eV": 1.44, "relaxation_energy_eV": 0.29, "mean_phonon_energy_meV": 23, "huang_rhys_factor": 12.6, "classical_barrier_to_nonradiative_capture_eV": 1.12, "emission_peak_if_radiative_eV": 1.14, "emission_width_at_300_K_eV": 0.3}}, "ground_state": {"method": "r²SCAN+rVV10", "program": "our DFT code", "energy_above_hull_meV_per_atom": 22, "magnetic_order": "none"}, "notes_on_the_results": {"notes": ["Aligned by the mean electrostatic potential, HSE06's valence-band top lies 0.32 eV below r²SCAN+rVV10's, and its conduction-band bottom 0.21 eV above r²SCAN+rVV10's, whose gap is 1.90 eV with the supercell's settings. Unless it is said below, a deep level stays put while those edges move, so its depth changes by that edge's shift.", "At a charge of +2, with two unpaired electrons and 82% of the atoms' spin on one Cr, it has 4 Se at 2.38 Å, where Mg had 4 Se at 2.55 Å. At a charge of +1, with three unpaired electrons and 89% of the atoms' spin on one Cr, it has 4 Se at 2.46 Å, where Mg had 4 Se at 2.55 Å. At a charge of 0, with four unpaired electrons and 95% of the atoms' spin on one Cr, it has 4 Se at 2.51 to 2.55 Å, where Mg had 4 Se at 2.55 Å. At a charge of −1, with five unpaired electrons and 94% of the atoms' spin on one Cr, it has 4 Se at 2.55 Å, where Mg had 4 Se at 2.55 Å.", "These energies put the crystal 22 meV per atom above its competing phases of other formulas, which is within the functional's error, so it is taken as level with them, which narrows the chemical potentials' range or fixes them.", "At a charge of +1 the defect can capture an electron from the conduction-band bottom, which frees 1.44 eV. The atoms then move, by 2.8 amu^½ Å in mass-weighted distance, and give 0.29 eV to phonons, so the emission peaks at 1.14 eV. Of that relaxation, 0.10 eV is the correction for the cell's size, mostly for the ions' polarisation beyond it. The motion and its forces are only those within the cell. By the forces that set off that motion, the phonons' mean energy is 23 meV, and so the Huang–Rhys factor is 13. That makes the band 0.19 eV wide at half its height in the cold, and 0.30 eV at 300 K. The two states' parabolas cross 1.1 eV up, which is the classical barrier to capture without light. Any error in HSE06's gap passes into these energies. Stiff modes rule the phonons' mean energy, so the Huang–Rhys factor is a lower bound. This isn't the light of a transition within Cr's own d or f shells, which wasn't calculated. In our tests in GaN, this method's emission peaks were 0.15 to 0.9 eV too low.", "Where Cr has a partly filled d or f shell, its levels are less sure, since r²SCAN misplaces such a shell. That near the valence-band top, and at so high a charge, (+2/+1) may not lie in the gap at all, given the error of the correction for the cell's size.", "With the Fermi level at the valence-band top, the formation energy is 1.85 eV at a charge of +4. By these runs that charge is never stable, and in a larger cell the defect may not keep it.", "With the Fermi level less than 0.24 eV above the valence-band top its energy is below zero, so it would form until it had pushed the Fermi level back.", "The level (+2/+1) lies inside r²SCAN's own valence band, and would leave the gap if it moved with that edge to HSE06's. The level (0/−1) lies inside r²SCAN's own conduction band, and would leave the gap if it moved with that edge to HSE06's. Only the nearest neighbours are listed, so longer bonds may be left out. HSE06 often makes so wide a gap too narrow, by a few tenths of an eV or, in the widest, by over 2 eV, so levels may lie further from one edge or both than is given, and one just inside the true gap may be missed. The edges' error also passes into the formation energies of charged states, and of those with a shallow or localised carrier."]}, "run_times": {"this_property": ["Our DFT code, r²SCAN single point, 2 runs (8 atoms): 9 s (75 k-points) and 13 s (200 k-points) on 4 vCPUs (AMD EPYC).", "Our DFT code, r²SCAN single point with band energies, 2 runs (8 atoms, 75 k-points): 9 s (bands at 3 k-points) and 21 s (bands at 49 k-points) on 4 vCPUs (AMD EPYC).", "Our DFT code, HSE06 single point with band energies (8 atoms, 75 k-points, bands at 1 k-point): 51 s on 16 vCPUs (AMD EPYC).", "Our DFT code, r²SCAN single point with band energies (8 atoms, 5×5×5 k-mesh, bands at 4 k-points): 11 s on 4 vCPUs (AMD EPYC).", "Our DFT code, r²SCAN DFPT Γ-point phonons, permittivity and Born charges with their ground state (8 atoms, 75 k-points, 6×6×6 k-mesh for the density and further k-points of its own for the field's response): 40 s on 16 vCPUs (AMD EPYC).", "pydefect, finite-size charge corrections, 39 runs: 1 to 4 s each on 4 vCPUs (AMD EPYC), summing to 85 s.", "Its runs, timed or not, include those on the perfect crystal, and any on an element, but not those behind its hull of competing phases."]}}